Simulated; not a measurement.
{"defect": "a vacancy of O", "place": "0.8 Å into the amorphous Al₂O₃ from interface 2, ZnO(11-20) over amorphous Al₂O₃", "stack": "amorphous Al₂O₃ on ZnO(11-20)", "series": ["the O vacancy in a stack of amorphous Al₂O₃ on ZnO(11-20), by its depth at interface 2, ZnO(11-20) over amorphous Al₂O₃"], "model": "The clean cell has 253 atoms and is 11.2 × 10.4 Å in the plane. It repeats 13 Å of ZnO and 12 Å of amorphous Al₂O₃, with no vacuum. The periodic stack has 13 Å of ZnO(11-20), at its own lattice, and 12 Å of amorphous Al₂O₃, with two abrupt interfaces and no hydrogen. The glass was melted and quenched between the crystal's faces, with springs to keep the crystal whole, on the learned potential NEP89, and then annealed on the learned potential PET-MAD, while a restraint kept the layers from polarising along the normal. This one was chosen from 8 that r²SCAN relaxed, by their energies, gaps, built-in fields and odd coordinations. r²SCAN aged it by keeping whichever of 210 local disturbances lowered it without ordering the glass further, and relaxed its atoms and its period. One that lowered it by 0.3 eV, at rough settings, wasn't kept. It is one model of many possible local structures. The disorder of so small a cell leaves a built-in field of about 0.7 V/nm in the film, in HSE06, which shifts its levels with depth.", "method": "Plane-wave PAW DFT in our DFT code, with waves that fade out about a cutoff of 510 eV and end at 561, the one k-point (¼, ¼, ¼) and 0.01 eV of Gaussian smearing. The meta-GGA r²SCAN and the screened hybrid HSE06 each relaxed all the atoms, at a fixed lattice. The learned potential PET-MAD, which knows no charge, relaxed 56 starts near this site and proposed 21 forms. Rough neutral single points, and then the relaxed states' orbitals, suggested which charges could be stable with the Fermi level between about -0.6 and 4.1 eV on HSE06's scale below. No charge past ±4 was tried, nor past ±2 in a cell that differs from the clean one only by an O atom or an added H. r²SCAN relaxed the likeliest forms, and some that were built by rule, with the charge +2, +1 or 0. In each charge that it held, it also relaxed any new form among the lowest two that another learned potential found from those forms and 32 or more distortions. That search had two rounds, whose starts and forms are counted together, repeats included. The second had more and other distortions, and handed up to twice as many forms to r²SCAN. HSE06 relaxed the lowest of them and further starts, with the charge +2, +1 or 0. Each charge's lowest state was then solved again, in every functional, with a free spin and a search for lower electronic states. A charge counts only if it stays at the defect. Its periodic images are removed by this study's own solution of Komsa and Pasquarello's model, with a Gaussian charge and a fitted dipole between layers of calculated permittivity, lined up at the far atoms. As a check, HSE06 relaxed each state again in a cell of twice the area, without that search. A layer's band edges are calculated apart, in the same functional on a k-mesh, and lined up by the potential at its inner atoms. They are the bulk material's, and lack a thin layer's confinement, though a monolayer's are those of the lone sheet. A crystal's have r²SCAN's shift from spin–orbit coupling, which nothing else has, and a glass's lie in the tails of its bands. No energy has vibrations or temperature.", "known_errors": "Against 10 measured levels of dangling bonds at Si and SiC under SiO₂, HSE06 was 0.58 eV off on average (28% of the gap). That failed our check, as it did no better between like cases than predicting no change. On Si its +1/0 levels were on average 0.31 eV too low (28%), and its 0/−1 levels 0.13 eV too high (12%). On SiC those of a C adatom over a second-layer C, which may not be the measured centre, were 2.01 eV too high (62%). Against 46 measured levels of main-group defects in bulk crystals, placed in the middle of such stacks' channels, HSE06 gave a value for 43, and was 0.13 eV off on average (7% of the gap). That missed our marks, but beat predicting no change between like cases. Against 24 measured levels of transition metals placed likewise, HSE06 was 0.18 eV off on average (13% of the gap). That passed our check. Against 9 measured levels in insulators, which are less surely assigned, HSE06 gave a value for 7, and was 0.54 eV off on average (8% of the insulator's calculated gap), mostly too low. That missed our marks, but beat predicting no change between like cases. Against 36 measured valence offsets at insulators, HSE06 was 0.73 eV off on average (36% of their size), mostly too low. That missed our marks, but beat predicting no change between like cases. HSE06's isotropic hyperfine couplings were a median of 22% from 9 measured ones. That missed our marks, but beat predicting no change between like cases. This stack's HSE06 barrier for holes from ZnO into amorphous Al₂O₃, as a mean over its interfaces, is 0.93 eV (85%) under the median of 2 laboratories' measurements. A 4×4 k-mesh moved r²SCAN's formation energies of seven defects by up to 0.03 eV (about 1%) in a stack on Si that is 12 Å wide, and a Si vacancy's by 0.18 eV (about 5%) in one of 11 Å. The search for forms had one round unless the method says two, and it can miss a lower one, above all in a glass. After one round, a harder search put some charge over 0.1 eV lower in r²SCAN in 18 of 70 random defects, by 0.55 eV on average (19% of those formation energies) and up to 1.3. After two, a third round did so in 8 of 50 others, by 0.47 eV on average (23% of those formation energies) and up to 1.0. A state with fewer than two unpaired electrons had our DFT code's light search for lower electronic states, and its standard one lowered none of 180 such states. In 139 defects, VASP's r²SCAN levels on the same structures differed by 0.02 eV on average (0.8% of the first layer's HSE06 gap).", "notes": ["In HSE06's charge +2 the stack has rebonded well beyond the defect, and an atom over 5 Å away has moved by over 1 Å. Its energy and levels include that rearrangement.", "In HSE06's charge +2, +1 and 0 the atoms that have moved or rebonded reach nearly or right across the cell, so that form may need its own periodic images. ", "No vacancy was annealed. An ionic glass can close up around an ionised one, so charge +2 may reach lower forms, which would raise its levels. In two bulk cells of amorphous IGZO, anneals gained 0.5 to 0.9 eV, though much of that may have been the glass's own ageing.", "The defect may have further levels in its own layer's wider gap, since a charge whose orbital lies in the bands of ZnO can't be kept on it here.", "At a level outside the gap of ZnO, one of the two charges would in time give its carrier to those bands. It stays at the defect here, since this thin cell's gap is wider or its own atoms hold it."], "conventions": "Edges, levels and orbitals count from each functional's own valence edge of ZnO, where that layer comes nearest to the defect. A formation energy has the Fermi level there, and exchanges atoms with O₂ molecules. Atoms keep their numbers in the clean stack. The near atoms' places count from the defect's centre, with z across the layers. Each is at its periodic image nearest that, so a bond may cross the cell's edge. An IAO charge is an atom's charge in our DFT code's intrinsic atomic orbitals. A distortion includes any shift of whole layers against each other, which so small a cell can exaggerate.", "the_site_in_the_clean_stack_in_HSE06": {"atoms": [{"atom": "O225", "bonds_angstrom": ["Al 1.770", "Al 1.849", "Zn 2.086"], "bond_angles_degrees": [109.4, 117.8, 125.0], "iao_charge": -1.0}], "distances_between_its_neighbours_angstrom": [3.15, 3.21, 3.37]}, "band_edges_eV": {"HSE06": {"ZnO": {"valence": 0.0, "conduction": 2.52}, "amorphous Al₂O₃": {"valence": -0.56, "conduction": 4.88}}, "HISS": {"ZnO": {"valence": 0.0, "conduction": 3.44}, "amorphous Al₂O₃": {"valence": -0.65, "conduction": 5.86}}, "TASK": {"ZnO": {"valence": 0.0, "conduction": 2.21}, "amorphous Al₂O₃": {"valence": -0.75, "conduction": 5.37}}, "r²SCAN": {"ZnO": {"valence": 0.0, "conduction": 1.24}, "amorphous Al₂O₃": {"valence": -0.65, "conduction": 3.73}}, "G₀W₀ from HSE06, in the bulk crystal, on HSE06's scale, with no like correction to the defect's levels": {"known_error": "G₀W₀'s edges aren't shown to be better than the hybrids'. It has no vertex terms or vibrations, its gap of Si is 1.41 eV, or 26% over the 1.12 measured at room temperature, and a start from r²SCAN made seven crystals' gaps 6 to 15% narrower.", "ZnO": {"valence": -1.18, "conduction": 2.63}}}, "lowest held charges as the Fermi level rises through the gap of ZnO": {"HSE06": ["+2"], "HISS": ["+2"], "TASK": ["+2", "0"], "r²SCAN": ["+2"]}, "charge_transition_levels": [{"charges": "+2/+1", "eV": {"HSE06": 3.7, "HISS": 4.58, "TASK": 2.48, "r²SCAN": 2.63}, "against ZnO": {"over the conduction edge": ["HSE06", "HISS", "TASK", "r²SCAN"]}, "in_HSE06": {"both_charges_can_be_the_lowest": false, "mass_weighted_distortion_angstrom_root_u": 15.0, "note": "The two charges differ in their bonds, so the distortion and any relaxation energy include that rebonding, which may have a barrier.", "from the edges of ZnO, eV": {"over_valence": 3.7, "under_conduction": -1.18}, "from the edges of amorphous Al₂O₃, eV": {"over_valence": 4.26, "under_conduction": 1.18}, "at the fixed atoms of charge +1": {"vertical_level_eV": 0.59, "relaxation_energy_eV": 3.11}}}, {"charges": "+2/0", "eV": {"HSE06": 2.99, "HISS": 3.76, "TASK": 1.92, "r²SCAN": 2.0}, "against ZnO": {"over the conduction edge": ["HSE06", "HISS", "r²SCAN"], "in the gap": ["TASK"]}, "in_HSE06": {"both_charges_can_be_the_lowest": true, "mass_weighted_distortion_angstrom_root_u": 18.8, "note": "The two charges differ in their bonds, so the distortion and any relaxation energy include that rebonding, which may have a barrier.", "from the edges of ZnO, eV": {"over_valence": 2.99, "under_conduction": -0.47}, "from the edges of amorphous Al₂O₃, eV": {"over_valence": 3.55, "under_conduction": 1.89}}}, {"charges": "+1/0", "eV": {"HSE06": 2.28, "HISS": 2.94, "TASK": 1.37, "r²SCAN": 1.37}, "against ZnO": {"in the gap": ["HSE06", "HISS", "TASK"], "over the conduction edge": ["r²SCAN"]}, "in_HSE06": {"both_charges_can_be_the_lowest": false, "mass_weighted_distortion_angstrom_root_u": 8.8, "note": "The two charges differ in their bonds, so the distortion and any relaxation energy include that rebonding, which may have a barrier.", "from the edges of ZnO, eV": {"over_valence": 2.28, "under_conduction": 0.24}, "from the edges of amorphous Al₂O₃, eV": {"over_valence": 2.84, "under_conduction": 2.6}, "at the fixed atoms of charge 0": {"vertical_level_eV": 0.62, "relaxation_energy_eV": 1.66}}}], "U = E(q+1) + E(q−1) − 2E(q), in eV, by q": {"+1": {"HSE06": -1.42, "HISS": -1.64, "TASK": -1.12, "r²SCAN": -1.26}}, "charge_states": [{"charge": "+2", "formation_energy_eV": {"HSE06": -0.2, "HISS": -1.23, "r²SCAN": 2.01}, "in_HSE06": {"net_spin_moment_mu_B": 0, "atoms": [{"atom": "Al169", "bonds_angstrom": {"O247": 1.718, "O192": 1.745, "O193": 1.763, "O183": 1.84}, "bond_angles_degrees": [88.5, 99.3, 109.0, 111.0, 111.2, 131.1], "iao_charge": 1.25, "iao_charge_in_the_clean_stack": 1.22}, {"atom": "Al161", "bonds_angstrom": {"O228": 1.724, "O182": 1.749, "O213": 1.8, "O124": 1.808}, "bond_angles_degrees": [89.3, 90.2, 95.5, 109.2, 126.8, 132.2], "iao_charge": 1.28, "iao_charge_in_the_clean_stack": 1.23}, {"atom": "Zn3", "bonds_angstrom": {"O112": 1.96, "O216": 1.993, "O126": 2.036, "O208": 2.15}, "bond_angles_degrees": [77.8, 87.1, 105.0, 105.6, 112.6, 164.4], "iao_charge": 1.5, "iao_charge_in_the_clean_stack": 1.51}, {"atom": "Zn4", "bonds_angstrom": {"O182": 1.991, "O107": 2.02, "O245": 2.065, "O216": 2.087, "O190": 2.125}, "iao_charge": 1.5, "iao_charge_in_the_clean_stack": 1.48}, {"atom": "O228", "bonds_angstrom": {"Al161": 1.724, "Zn5": 2.034, "Zn15": 2.041}, "bond_angles_degrees": [100.3, 115.0, 130.8], "iao_charge": -1.16, "iao_charge_in_the_clean_stack": -1.25}, {"atom": "Al141", "bonds_angstrom": {"O126": 1.737, "O201": 1.757, "O231": 1.764, "O208": 1.769}, "bond_angles_degrees": [97.2, 100.0, 109.1, 113.4, 115.3, 119.0], "iao_charge": 1.24, "iao_charge_in_the_clean_stack": 1.24}, {"atom": "O183", "bonds_angstrom": {"Al138": 1.833, "Al169": 1.84, "Al162": 1.937, "Zn1": 2.022}, "bond_angles_degrees": [85.1, 91.6, 92.9, 115.3, 125.5, 138.8], "iao_charge": -0.99, "iao_charge_in_the_clean_stack": -0.98}, {"atom": "Al147", "bonds_angstrom": {"O126": 1.743, "O190": 1.753, "O202": 1.798, "O117": 1.8}, "bond_angles_degrees": [94.3, 94.3, 109.9, 112.5, 117.5, 129.0], "iao_charge": 1.32, "iao_charge_in_the_clean_stack": 1.27}], "distances_across_the_defect_angstrom": {"Al161–Zn3": 4.04, "Al169–Al161": 4.34, "Al169–Zn3": 4.36}, "new_bonds_angstrom": {"Zn4–O190": 2.13, "Zn4–O216": 2.09, "Al138–O201": 1.92, "Al141–O231": 1.76, "Al162–O183": 1.94, "Al169–O183": 1.84}, "broken_bonds_angstrom": {"Zn4–O228": 3.75, "Al141–O183": 2.96, "Al147–O231": 3.11, "Al153–O190": 3.04, "Al153–O231": 3.38, "Al173–O201": 3.11}, "largest_move_of_a_host_atom_angstrom": {"within 5 Å": 1.26, "beyond": 1.1}, "included_correction_for_periodic_images_eV": 0.39, "near_atoms_angstrom": {"Al161": [0.35, -2.13, -0.12], "O228": [1.37, -1.35, 1.02], "Zn3": [1.7, 1.34, 1.44], "O124": [-1.46, -2.15, -0.13], "Al169": [-2.41, 1.22, -0.03], "O193": [-2.18, 0.56, 1.59], "O247": [-2.65, -0.03, -1.18], "O126": [2.4, 1.7, -0.43], "O213": [0.53, -2.46, -1.88], "O112": [0.74, 0.62, 3.0], "Zn7": [-2.3, -1.44, 1.63], "O192": [-1.57, 2.75, -0.14], "O202": [0.49, 2.57, -1.96], "Zn15": [0.69, -1.38, 2.95], "Zn11": [-1.13, 1.15, 3.19], "Al163": [0.72, 1.4, -3.3], "Al129": [-0.4, -1.87, -3.3], "O182": [0.37, -3.86, 0.17], "Zn5": [3.37, -1.5, 1.34], "O208": [3.66, 0.47, 1.52], "Al147": [2.08, 3.15, -1.35], "O216": [1.72, 3.31, 1.72], "Al141": [4.03, 1.25, -0.03], "O183": [-4.23, 1.47, 0.01], "Zn1": [-4.04, 1.24, 2.01], "Al138": [-4.5, 0.43, -1.48], "O201": [4.82, 0.19, -1.18], "O190": [1.94, 4.8, -0.79], "Zn4": [1.52, -5.09, 1.23], "O117": [3.22, 3.56, -2.68], "O231": [4.71, 2.85, 0.28], "O107": [0.68, -4.77, 3.04], "Al162": [-4.81, 3.31, 0.22], "O245": [3.55, -4.73, 1.39]}}, "higher_forms_without_the_electronic_search": {"r²SCAN": [{"eV_higher": 0.3, "net_spin_moment_mu_B": 0, "new_bonds_angstrom": {"Zn1–O233": 2.1, "Zn4–O190": 2.11, "Zn4–O216": 2.09, "Al138–O201": 1.94, "Al141–O231": 1.76, "Al162–O183": 1.84, "Al169–O183": 1.87}, "broken_bonds_angstrom": {"Zn1–O199": 3.16, "Zn4–O228": 3.82, "O121–Al162": 2.74, "Al141–O183": 2.98, "Al147–O231": 3.13, "Al153–O190": 3.07, "Al153–O231": 3.51, "Al173–O201": 3.11}}, {"eV_higher": 1.4, "net_spin_moment_mu_B": 0, "new_bonds_angstrom": {"Zn4–O216": 2.16, "Al138–O201": 1.97}, "broken_bonds_angstrom": {"Zn4–O228": 3.7, "Al173–O201": 2.54, "Al176–O207": 2.59}}]}}, {"charge": "+1", "formation_energy_eV": {"HSE06": 3.5, "HISS": 3.35, "r²SCAN": 4.64}, "in_HSE06": {"net_spin_moment_mu_B": 1, "atoms": [{"atom": "Al169", "bonds_angstrom": {"O247": 1.756, "O192": 1.761, "O193": 1.776}, "bond_angles_degrees": [95.6, 108.2, 122.9], "iao_charge": 0.91, "iao_charge_in_the_clean_stack": 1.22}, {"atom": "Al161", "bonds_angstrom": {"O228": 1.724, "O182": 1.776, "O213": 1.8, "O124": 1.819}, "bond_angles_degrees": [88.4, 88.8, 96.3, 104.2, 130.1, 131.4], "iao_charge": 1.19, "iao_charge_in_the_clean_stack": 1.23}, {"atom": "Zn3", "bonds_angstrom": {"O126": 2.009, "O112": 2.012, "O216": 2.092, "O208": 2.255}, "bond_angles_degrees": [74.3, 83.9, 99.5, 103.6, 118.5, 176.6], "iao_charge": 1.48, "iao_charge_in_the_clean_stack": 1.51}, {"atom": "Zn4", "bonds_angstrom": {"O182": 1.957, "O107": 1.973, "O245": 1.988, "O216": 2.179}, "bond_angles_degrees": [89.8, 93.8, 102.6, 109.3, 124.8, 130.6], "iao_charge": 1.49, "iao_charge_in_the_clean_stack": 1.48}, {"atom": "O228", "bonds_angstrom": {"Al161": 1.724, "Zn15": 1.994, "Zn5": 2.047}, "bond_angles_degrees": [103.9, 115.5, 126.9], "iao_charge": -1.17, "iao_charge_in_the_clean_stack": -1.25}], "distances_across_the_defect_angstrom": {"Al169–Zn3": 3.55, "Al169–Al161": 3.58, "Al161–Zn3": 3.8}, "new_bonds_angstrom": {"Zn4–O216": 2.18}, "broken_bonds_angstrom": {"Zn4–O228": 3.58}, "largest_move_of_a_host_atom_angstrom": {"within 5 Å": 0.63, "beyond": 0.92}, "hirshfeld_spins": {"Al169": 0.43, "Al161": 0.1, "Zn3": 0.07}, "hyperfine_couplings_MHz": [{"atom": "Al169", "isotope": "Al-27", "isotropic": 576.2, "principal_values": [546.2, 546.6, 635.9]}, {"atom": "O192", "isotope": "O-17", "isotropic": -48.2, "principal_values": [-60.1, -42.5, -41.8]}, {"atom": "O193", "isotope": "O-17", "isotropic": -46.3, "principal_values": [-55.2, -41.9, -41.6]}, {"atom": "O247", "isotope": "O-17", "isotropic": -43.4, "principal_values": [-52.8, -39.0, -38.5]}], "localised_orbitals": [{"eV": 1.3, "spin": "up", "filling": 1.0, "share_on_the_near_atoms": 0.88, "largest_shares": {"Al169": 0.43, "Al161": 0.07}}, {"eV": 3.47, "spin": "down", "filling": 0.0, "share_on_the_near_atoms": 0.43, "largest_shares": {"Al169": 0.16, "Zn3": 0.04, "Al161": 0.04, "O228": 0.03}}], "included_correction_for_periodic_images_eV": 0.12, "near_atoms_angstrom": {"Al169": [-1.7, 0.93, -0.03], "Al161": [0.26, -2.07, -0.08], "O228": [1.31, -1.39, 1.11], "Zn3": [1.59, 1.22, 1.28], "O124": [-1.56, -2.17, -0.11], "O193": [-2.32, 0.54, 1.59], "O247": [-2.9, 0.01, -0.91], "O213": [0.5, -2.41, -1.83], "O112": [0.65, 0.62, 2.96], "O126": [2.55, 1.7, -0.41], "O192": [-1.56, 2.68, -0.15], "Zn7": [-2.37, -1.48, 1.68], "Zn15": [0.62, -1.4, 2.98], "O202": [0.72, 2.79, -1.83], "Al163": [0.82, 1.54, -3.13], "Zn11": [-1.25, 1.13, 3.17], "Al129": [-0.43, -1.77, -3.22], "O182": [0.31, -3.81, 0.23], "O208": [3.6, 0.22, 1.42], "O216": [1.49, 3.29, 1.55], "Zn5": [3.31, -1.77, 1.33], "Zn4": [1.43, -4.96, 1.35], "O107": [0.54, -4.83, 3.11], "O245": [3.39, -4.76, 1.58]}}}, {"charge": "0", "formation_energy_eV": {"HSE06": 5.78, "HISS": 6.3, "r²SCAN": 6.01}, "in_HSE06": {"net_spin_moment_mu_B": 0, "atoms": [{"atom": "Al169", "bonds_angstrom": {"O192": 1.79, "O247": 1.795, "O193": 1.803, "Zn3": 2.646}, "bond_angles_degrees": [92.5, 96.3, 102.6, 106.9, 114.5, 140.0], "iao_charge": 0.61, "iao_charge_in_the_clean_stack": 1.22}, {"atom": "Al161", "bonds_angstrom": {"O228": 1.748, "O182": 1.789, "O213": 1.81, "O124": 1.825}, "bond_angles_degrees": [86.9, 87.2, 96.2, 100.8, 130.0, 133.2], "iao_charge": 1.1, "iao_charge_in_the_clean_stack": 1.23}, {"atom": "Zn3", "bonds_angstrom": {"O126": 2.031, "O228": 2.22, "Al169": 2.646}, "bond_angles_degrees": [106.1, 113.4, 126.1], "iao_charge": 1.31, "iao_charge_in_the_clean_stack": 1.51}, {"atom": "O216", "bonds_angstrom": {"Zn6": 1.905, "Zn16": 1.941, "Zn4": 2.007}, "bond_angles_degrees": [88.4, 88.8, 105.4], "iao_charge": -1.34, "iao_charge_in_the_clean_stack": -1.37}, {"atom": "Zn4", "bonds_angstrom": {"O182": 1.942, "O107": 1.984, "O245": 1.991, "O216": 2.007}, "bond_angles_degrees": [92.3, 94.3, 105.6, 111.5, 122.5, 125.8], "iao_charge": 1.49, "iao_charge_in_the_clean_stack": 1.48}, {"atom": "O228", "bonds_angstrom": {"Al161": 1.748, "Zn15": 2.036, "Zn5": 2.068, "Zn3": 2.22}, "bond_angles_degrees": [94.3, 96.7, 105.5, 112.5, 112.7, 129.9], "iao_charge": -1.2, "iao_charge_in_the_clean_stack": -1.25}], "distances_across_the_defect_angstrom": {"Al169–Zn3": 2.65, "Al161–Zn3": 2.93, "Al169–Al161": 3.42}, "new_bonds_angstrom": {"Zn3–Al169": 2.65, "Zn3–O228": 2.22, "Zn4–O216": 2.01}, "broken_bonds_angstrom": {"Zn3–O216": 2.93, "Zn4–O228": 3.46}, "largest_move_of_a_host_atom_angstrom": {"within 5 Å": 0.67, "beyond": 0.81}, "localised_orbitals": [{"eV": 1.18, "spin": "both", "filling": 1.0, "share_on_the_near_atoms": 0.88, "largest_shares": {"Zn3": 0.25, "Al169": 0.25, "O228": 0.07, "Al161": 0.05}}], "included_correction_for_periodic_images_eV": 0.0, "near_atoms_angstrom": {"Zn3": [1.01, 0.73, 0.66], "Al169": [-1.56, 0.9, 0.04], "Al161": [0.26, -2.0, -0.09], "O228": [1.4, -1.41, 1.1], "O124": [-1.56, -2.17, -0.1], "O193": [-2.36, 0.53, 1.61], "O247": [-2.8, 0.02, -0.9], "O126": [2.54, 1.65, -0.32], "O213": [0.5, -2.38, -1.84], "O112": [0.6, 0.57, 2.95], "O192": [-1.6, 2.68, -0.16], "Zn7": [-2.38, -1.47, 1.69], "Zn15": [0.63, -1.4, 2.99], "O202": [0.72, 2.78, -1.8], "Al163": [0.82, 1.55, -3.11], "Zn11": [-1.26, 1.1, 3.16], "Al129": [-0.43, -1.75, -3.22], "O182": [0.34, -3.76, 0.22], "O216": [1.42, 3.56, 1.31], "Zn5": [3.41, -1.82, 1.33], "Zn16": [0.51, 3.55, 3.03], "Zn6": [3.28, 3.58, 1.72], "Zn4": [1.44, -4.86, 1.38], "O107": [0.53, -4.83, 3.15], "O245": [3.42, -4.74, 1.58]}}, "higher_forms_without_the_electronic_search": {"HSE06": [{"eV_higher": 0.18, "net_spin_moment_mu_B": 0, "new_bonds_angstrom": {"Zn3–Al169": 2.65}, "broken_bonds_angstrom": {"Zn3–O112": 2.63}}], "r²SCAN": [{"eV_higher": 0.18, "net_spin_moment_mu_B": 0, "new_bonds_angstrom": {"Zn3–Al169": 2.63}, "broken_bonds_angstrom": {"Zn3–O112": 2.58}}]}}], "to_add_to_HSE06's_formation_energies_eV": {"with O from amorphous Al₂O₃ that is in equilibrium with the element Al": -5.0}, "agreement_of_the_functionals": {"formation_energies_of_one_sign": "2 of 3"}, "run_times": ["r²SCAN relaxation in our DFT code, 23 runs (252 to 253 atoms): 73 to 575 s each on 16 vCPUs (AMD EPYC, AMD EPYC 9755, Intel Xeon, Intel Xeon 6975P-C).", "search of the defect's forms with the learned potential PET-MAD, 2 runs (252 atoms): 557 to 597 s each on 16 vCPUs (AMD EPYC).", "r²SCAN single point with a search for lower states in our DFT code (253 atoms): 106 s on 16 vCPUs (AMD EPYC).", "r²SCAN rough single points on the proposed forms in our DFT code, 6 runs (252 atoms): 64 to 239 s each on 16 vCPUs (AMD EPYC, Intel Xeon).", "relaxations with a learned potential, and not DFT, 6 runs (252 atoms): 8 to 20 s each on one shared H100.", "r²SCAN single point with a search for lower states in our DFT code, 3 runs (252 atoms): 11 to 13 s each on one H100.", "HSE06 relaxation in our DFT code, 5 runs (252 to 253 atoms): 260 to 621 s each on 16 vCPUs (AMD EPYC, Intel Xeon).", "HSE06 single point with a search for lower states in our DFT code (253 atoms): 45 s on one H200.", "HSE06 single point with a search for lower states in our DFT code, 5 runs (252 atoms): 630 to 2,050 s each on 32 vCPUs (AMD EPYC, Intel Xeon).", "HISS single point with a search for lower states in our DFT code, 3 runs (252 atoms): 658 to 1,211 s each on 32 vCPUs (AMD EPYC, Intel Xeon).", "HISS single point with a search for lower states in our DFT code (253 atoms): 56 s on one H200.", "TASK single point with a search for lower states in our DFT code, 4 runs (252 to 253 atoms): 139 to 263 s each on 16 vCPUs (AMD EPYC, AMD EPYC 9755).", "HSE06 relaxation in our DFT code (506 atoms): 1,159 s on 60 vCPUs (Intel Xeon).", "HSE06 relaxation in our DFT code, 3 runs (505 atoms): 43 to 87 s each on one H100."]}